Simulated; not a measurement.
{"formula": "Sb2S3", "space_group": "P2_1/c", "property": "large polarons", "method": {"name": "r²SCAN+rVV10, by Fröhlich's model and Feynman's solution of it, from the band masses, the Born charges and the vibrations at Γ, with the response to a field in r²SCAN", "program": "dft", "known_error": "In our tests on six simple semiconductors and halides, the electrons' coupling lay within 20% of the value that follows from measurements in five (listed by Devreese, arXiv:cond-mat/0004497) and was half of it in CuCl (whose measured phonon we took from memory), and holes, edges of d or f bands and compounds of Pb, Bi or Po weren't tested."}, "notes": ["Spin–orbit coupling is left out. Where an edge is made of the levels of Sb, other than s levels, it can change that carrier's mass severalfold, and the other values change with the mass.", "Masses are in electron masses, at the polar phonons' energy from each band edge, and α is the Fröhlich coupling. The model leaves out short-range forces, which can trap a carrier whatever its α.", "Here k is in the reciprocal vectors of the cell that is given.", "The remaining notes are on the crystal's structure and ground state.", "The gap in r²SCAN+rVV10 is typically 20 to 30% too narrow, by our tests."], "caution": "The crystal's structure or ground state is in some doubt; see the notes after the results.", "values": {"electron_frohlich_coupling": 1.04, "electron_polaron_binding_meV": 32, "electron_polaron_mass_m_e": 1.0, "hole_frohlich_coupling": 1.14, "hole_polaron_binding_meV": 35, "hole_polaron_mass_m_e": 1.1, "mean_longitudinal_polar_phonon_meV": 30}, "structure": {"cell": {"a": 4.248, "b": 9.823, "c": 13.172, "beta": 108.32}, "sites": [["Sb", "4e", 0.1125, 0.1781, 0.4885], ["Sb", "4e", 0.3911, 0.1751, 0.7625], ["S", "4e", 0.0843, 0.6071, 0.6017], ["S", "4e", 0.3576, 0.1018, 0.348], ["S", "4e", 0.4101, 0.7072, 0.3767]], "relaxed_in": "r²SCAN+rVV10", "starting_structure": "a calculated one from the Open Quantum Materials Database"}, "ground_state": {"method": "r²SCAN+rVV10", "program": "dft", "energy_above_hull_meV_per_atom": 34, "magnetic_order": "none"}, "notes_on_the_results": {"notes": ["ε∞ is 8.03 and ε₀ is 14.5, and 1/ε∞ − 1/ε₀, as a mean over directions, is 0.0530. The longitudinal polar modes that screen most lie between 19 and 43 meV.", "Electrons, at Γ: the conductivity mass is 0.80, and α uses ⟨√m⟩² = 0.85. Summed over the polar modes, α is 1.04, and with a mean phonon of 30 meV the length √(ħ/2mω) is 12.1 Å. The polaron is bound by 32.0 meV, and its mass is 1.0. With the band's anisotropy, the coupling adds to the polaron's mass, to first order, as α = 1.32 would in a round band. By direction and band, the masses run from about 0.34 to 2.0 or more, so one mass stands for them only roughly.", "Holes, at a point near k = (0.29, 0.02, −0.19): the conductivity mass is 0.88, and α uses ⟨√m⟩² = 1.0. Summed over the polar modes, α is 1.14, and with a mean phonon of 30 meV the length √(ħ/2mω) is 11.2 Å. The polaron is bound by 35.0 meV, and its mass is 1.1. With the band's anisotropy, the coupling adds to the polaron's mass, to first order, as α = 1.41 would in a round band. By direction and band, the masses run from about 0.43 to 2.5 or more, so one mass stands for them only roughly. Another valley at Γ, 0.06 eV further from the gap, is left out.", "Each band within 0.12 eV of an edge is calculated out to 0.4 Å⁻¹ from it, and interpolated smoothly between the calculated directions. The conductivity mass is from the carriers' mean squared speed in those bands, by Boltzmann's weights. Their kT is set to two fifths of the phonons' energy, so that a parabolic band's current would be carried at that energy.", "For the coupling and the range of masses, a band is taken as a parabola in each direction, which understates α and the polaron's mass where it flattens further out. Where it doesn't reach the phonons' energy, the parabola is fitted where it comes nearest to that, and is rough. In the coupling, a split-off band counts by its Boltzmann factor at 300 K, or is left out if it's over 0.04 eV away and flat in some direction. A polaron's mass is the conductivity mass times the factor that Feynman's whole solution gives for the ellipsoid that best fits its band.", "The remaining notes are on the crystal's structure and ground state.", "The crystal lies 34 meV per atom above another structure of this formula, one from the Materials Project in space group Pnma, whose strongest bonds, judged by their lengths, form chains."]}, "run_times": {"this_property": ["r²SCAN+rVV10 finite-difference Γ-point phonons with their ground state (20 atoms, 32 k-points): 2.8 min on 16 vCPUs (AMD EPYC).", "r²SCAN DFPT permittivity and Born charges with their ground state (20 atoms, 32 k-points, further k-points of its own for the field's response): 79 s on 16 vCPUs (AMD EPYC).", "r²SCAN+rVV10 single point with band energies, 5 runs (20 atoms, 20 k-points): from 5 s (bands at 6 k-points) to 33 s (bands at 393 k-points) on 16 vCPUs (AMD EPYC), summing to 75 s.", "r²SCAN+rVV10 single point with band energies (20 atoms, 20 k-points, bands at 1 k-point): 15 s on 4 vCPUs (Intel Xeon).", "Together these used 87 vCPU-minutes."]}}